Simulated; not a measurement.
{"formula": "Ba3GeN", "space_group": "C2/m", "property": "electric field gradients and quadrupole couplings", "method": {"name": "r²SCAN+rVV10", "program": "dft", "known_error": "In our tests on 74 crystals, 83 quadrupole couplings of various elements lay typically 10% from the measured ones, and within 25% four times in five, though small ones can be far off."}, "notes": ["The gradients are for atoms at rest. Vzz is the tensor's principal value of largest size. A coupling is the size of eQVzz/h, for the isotope's tabulated quadrupole moment Q (Stone, IAEA, INDC(NDS)-0833, 2021). A site's number counts its element's sites in the structure's order."], "caution": "The crystal's structure or ground state is in some doubt; see the notes after the results.", "structure": {"cell": {"a": 7.248, "b": 12.422, "c": 7.729, "beta": 108.89}, "sites": [["Ba", "4i", 0.0616, 0, 0.7952], ["Ba", "8j", 0.1486, 0.2943, 0.7689], ["Ge", "4i", 0.3669, 0, 0.5761], ["N", "4g", 0, 0.1686, 0]], "relaxed_in": "r²SCAN+rVV10", "starting_structure": "a calculated one from the Alexandria database"}, "values": {"sites": {"Ba1": {"Vzz_1e21_V_per_m2": 7.69, "asymmetry": 0.76, "isotope": "137Ba", "quadrupole_coupling_size_MHz": 43.9, "highest_NQR_line_MHz": 23.9}, "Ba2": {"Vzz_1e21_V_per_m2": 12.4, "asymmetry": 0.51, "isotope": "137Ba", "quadrupole_coupling_size_MHz": 71.0, "highest_NQR_line_MHz": 37.0}, "Ge": {"Vzz_1e21_V_per_m2": 4.85, "asymmetry": 0.02, "isotope": "73Ge", "quadrupole_coupling_size_MHz": 23.0, "highest_NQR_line_MHz": 3.83}, "N": {"Vzz_1e21_V_per_m2": -0.79, "asymmetry": 0.77, "Vzz_axis": "at 40° to its shortest bond (to Ba)", "isotope": "14N", "quadrupole_coupling_size_MHz": 0.39, "highest_NQR_line_MHz": 0.368}}}, "ground_state": {"method": "r²SCAN+rVV10", "program": "dft", "energy_above_hull_meV_per_atom": 72, "magnetic_order": "none"}, "notes_on_the_results": {"notes": ["By Löwdin's projections, N's p orbital along the axis of Vzz holds 1.40 electrons, and the two across it 1.38 each on average. These counts move charge from anions to cations, so they compare only between sites with like neighbours, and to about 0.03 electron. In our tests an imbalance of under 0.2 electron followed the gradient poorly.", "The remaining notes are on the crystal's structure and ground state.", "In r²SCAN+rVV10, a gap as narrow as this crystal's is often half the real one, or less."]}, "run_times": {"this_property": ["r²SCAN+rVV10 single point with electric field gradients (10 atoms, 135 k-points): 7 s on 16 vCPUs (AMD EPYC).", "r²SCAN+rVV10 single point (10 atoms, 135 k-points): 12 s on 16 vCPUs (AMD EPYC).", "Together these used 5.1 vCPU-minutes."]}}